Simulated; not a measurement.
{"formula": "Nb6Ni16Ge7", "space_group": "Fm-3m", "property": "Bader charges", "method": {"name": "r²SCAN, with Bader's analysis of the density", "program": "our DFT code", "known_error": "In our tests on over 100 crystals, our DFT code's and VASP's mean charges of an element differed by 0.01 e in the median, and by about 0.3 e at most, in perchlorates, where our DFT code's match a calculation with all the electrons."}, "notes": ["Sites are numbered by element in the order of the structure's list, and are given only where an element's atoms differ by 0.05 e or more.", "A Bader charge is not an oxidation state: in a salt it's usually smaller, and in an alloy it also counts how the atoms share the space.", "Our own script averages the atoms' charges, and gives any maximum of the density on a bond between two like atoms of a non-metal or metalloid to those atoms.", "Electrons between the atoms, as in an electride, count as an atom's unless the density has a maximum there."], "values": {"mean_charges_e": {"Nb": 1.16, "Ni": -0.38, "Ge": -0.12}, "charges_of_unlike_sites_e": {"Ni1": -0.28, "Ni2": -0.49, "Ge1": 0.12, "Ge2": -0.16}, "mean_basin_volumes_Å3": {"Nb": 14.8, "Ni": 11.7, "Ge": 13.0}}, "structure": {"cell": {"a": 11.356}, "sites": [["Nb", "24e", 0.2967, 0, 0], ["Ni", "32f", 0.1172, 0.1172, 0.1172], ["Ni", "32f", 0.3324, 0.3324, 0.3324], ["Ge", "4a", 0, 0, 0], ["Ge", "24d", 0, 0.25, 0.25]], "relaxed_in": "r²SCAN", "starting_structure": "a calculated one from the Materials Project"}, "ground_state": {"method": "r²SCAN", "program": "our DFT code", "energy_above_hull_meV_per_atom": 3, "magnetic_order": "none"}, "run_times": {"this_property": ["Our DFT code, r²SCAN single point with Bader charges (29 atoms, 6×6×6 k-mesh): 92 s on 4 vCPUs (AMD EPYC)."]}}